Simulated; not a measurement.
{"formula": "C", "crystal": "diamond", "space_group": "Fd-3m", "property": "how much a point defect lowers the lattice thermal conductivity", "of": {"defect": "Zn on C's site", "site": "8a (0.125, 0.125, 0.125)", "charge": -2, "unpaired_electrons": 0, "guest's_distance_from_that_site_in_r²SCAN_Å": 0.0, "masses_amu": {"Zn": 65.4, "C": 12.0}, "1e20_per_cm3_as_percent_of_the_atoms": 0.056}, "series": ["Defects on C's site in diamond, at a charge of −2, as scatterers of heat", "Zn on C's site in diamond, at each charge, as a scatterer of heat", "Zn on C's site in different crystals, at a charge of −2, as a scatterer of heat"], "method": {"programs": "VASP 6.6.1 for the forces, phono3py 4.13 for three-phonon scattering and the Boltzmann equation, FourPhonon 1.3 for four-phonon scattering, and our own scripts for the sum over the three lowest branches, isotope scattering (by Tamura's formula), relaxations, force constants and T-matrix", "steps": ["The defect's spin and starting structure were taken from a separate search of ours in VASP, among several structures. By that search's energies in r²SCAN, set against HSE06's band edges, this is its stable charge for Fermi levels from 3.22 to 5.3 eV above the valence-band top, in a gap of 5.3 eV.", "It was relaxed in r²SCAN in supercells of 64 and 216 sites, and from r²SCAN's structure in HSE06 and in PBEsol in 64, each at that method's own lattice constants, in a uniform background charge. Since one k-point can distort a defect in the small supercell, r²SCAN relaxed it there with 4 symmetric ones, and the force that one alone then leaves was taken out of the other two methods' relaxations. Its distances and stretching constants are given for the large supercell in r²SCAN, and for the small one in the other two.", "In each of those, force constants were calculated for the guest and its first neighbours, and for any far-moved or spin-bearing atoms and their neighbours, by moves of ±0.02 Å, with symmetry used for equivalent atoms. In r²SCAN's small supercell that was done for the nearest 17 atoms, out to about the second neighbours, and every method takes the outer ones' part from there. HSE06 and PBEsol take the change from the small supercell to the large one from r²SCAN. Further out, to about 7 Å, the change in the force constants comes from the defect's strain and the pure crystal's third-order constants.", "Each phonon's rate of scattering is the T-matrix's, which holds to all orders for one defect in an endless crystal (after Mingo and others, 2010). It's averaged over the defect's orientations, multiplied by the concentration, and added to the phonon's other rates. A rate that is given for a frequency is a weighted mean over the phonons within about 12% of it, each scaled to it as the fourth power (or within about 20% and as the square, for the pure crystal's). So near a sharp resonance it can be far from the rate at that very frequency. Mass and bonds interfere, so their separate parts don't add up to the whole. A resonance here is a frequency at which one scattering channel's phase shift rises through an odd multiple of π/2, where that channel scatters as strongly as it can. It may be sharp or very broad, and is counted only if the shift goes on by at least 0.1π before it falls back. The shifts are found with the crystal's spectrum smoothed over about 0.2% of its highest frequency, so a resonance that needs a sharper feature of that spectrum, such as a flat band's edge, isn't counted. In 200 tests on coarser grids of frequencies and wavevectors, 96% gave the same result within 3%. In the others the lowest resonance moved by up to 60%, or was found on only one grid.", "The pure crystal was relaxed in each method, at 0 K and with no thermal expansion. HSE06's was relaxed in r²SCAN with the hybrid's change in the forces and stress added, as found in a supercell of 64 atoms.", "Its harmonic force constants come from moving each atom by ±0.02 Å, in r²SCAN in a supercell of 216 atoms. HSE06's and PBEsol's are those, plus the method's own difference from r²SCAN in 64 atoms. Each supercell has one k-point, away from Γ, and a cutoff of 420 eV.", "Its third- and fourth-order constants were fitted to the forces in small, randomly shaken supercells, in r²SCAN and in PBEsol. HSE06 has no fit of its own. It takes r²SCAN's, with the third order multiplied by 1.06, the ratio of the two methods' cubic forces in one shaken supercell.", "The conductivity is the lattice's alone, with three-phonon, four-phonon and natural isotope scattering, and is a mean over directions unless one is named. Relaxation times were summed over a mesh of 29,791 wavevectors, except in the three lowest branches, which our own script summed over 6,000 distinct ones that crowd towards Γ. There the three- and four-phonon rates are interpolated, with the three-phonon ones near Γ calculated on meshes two and four times as fine. For longer waves than were calculated, both are taken to fall as the square of the frequency. What the full solution of the Boltzmann equation adds to the relaxation times' result was taken from a mesh of 9,261 wavevectors, and the tunnelling between branches was added."], "known_error": "This method missed our pass mark against measurements at 300 K. For 11 impurities that give few free carriers, r²SCAN's added thermal resistivity is typically off by a factor of 1.6, either way, where the mark was 1.5. The worst three are off by 2.5 to 3, and the conductivity itself typically by 22%. Of 21 pairs of their samples that differ clearly, 15 are in the right order. A twelfth impurity gave no result. It's much worse for dopants that give free carriers. For five in Si, 3C-SiC and GaN, the measured added resistivity is typically four times r²SCAN's, and can be far more, probably because the carriers' own scattering is left out. So these values aren't those of a crystal with that many free carriers. The change in the force constants is cut off beyond the nearest atoms, in every method alike. Against r²SCAN's own forces for a frozen sound wave, on ten dopants, that put the bonds' part of the scattering off by about 10% in the middle of the acoustic band, and by a typical factor of 1.5 (2.7 at worst) at the lowest frequencies tested, either way. Against published calculations of 12 defects, r²SCAN's added resistivity is within 40% for nine. For three shallow dopants it's about two to four times smaller than theirs, which we haven't explained."}, "results": {"r²SCAN": {"mean_conductivity_at_300_K_without_free_carriers_W_per_m_K": {"pure": 2250, "1e17 per cm³": 2230, "1e18 per cm³": 2070, "1e19 per cm³": 1430, "1e20 per cm³": 528, "1e21 per cm³": 161}, "defects_per_cm3_that_lower_it_by": {"a tenth": 1.3e+18, "half": 2e+19}, "with_1e20_defects_per_cm3": {"fall_at_300_K_percent": 77, "added_thermal_resistivity_at_300_K_m_K_per_kW": 1.4, "conductivity_at_300_K_with_part_of_the_scattering_W_per_m_K": {"the change of mass alone": 589, "the change of the bonds alone": 897}, "other_conductivities_W_per_m_K": {"at 200 K": {"pure": 4770, "with_defects": 864}, "at 400 K": {"pure": 1540, "with_defects": 463}, "at 600 K": {"pure": 964, "with_defects": 405}, "with boundaries that limit free paths to 20 nm, at 300 K": {"pure": 77.9, "with_defects": 62.0}, "with boundaries that limit free paths to 100 nm, at 300 K": {"pure": 314, "with_defects": 164}, "with boundaries that limit free paths to 1000 nm, at 300 K": {"pure": 1220, "with_defects": 304}}, "below_which_half_of_the_heat_is_carried_by_relaxation_times_at_300_K": {"frequency_THz": {"pure": 14}, "free_path_nm": {"pure": 500}}, "mean_scattering_rates_of_phonons_at_300_K_per_ns": {"4 THz": {"by_the_defects": 1.6, "by_their_mass_alone": 1.1, "by_their_bonds_alone": 0.14, "in_the_pure_crystal": 4.3}, "6 THz": {"by_the_defects": 23, "by_their_mass_alone": 9.1, "by_their_bonds_alone": 0.75, "in_the_pure_crystal": 8.7}, "8 THz": {"by_the_defects": 720, "by_their_mass_alone": 71, "by_their_bonds_alone": 2.6, "in_the_pure_crystal": 13}, "12 THz": {"by_the_defects": 78, "by_their_mass_alone": 300, "by_their_bonds_alone": 25, "in_the_pure_crystal": 19}, "16 THz": {"by_the_defects": 120, "by_their_mass_alone": 80, "by_their_bonds_alone": 180, "in_the_pure_crystal": 21}, "24 THz": {"by_the_defects": 110, "by_their_mass_alone": 75, "by_their_bonds_alone": 95, "in_the_pure_crystal": 40}}}, "lowest_resonance": {"frequency_THz": 8.1}, "the_guest's_neighbours": [{"to": "4 C", "distance_Å": 1.79, "stretching_constant_eV_per_Å2": 22.3}], "C's_neighbours_in_the_pure_crystal": [{"to": "4 C", "distance_Å": 1.54, "stretching_constant_eV_per_Å2": 13.8}], "principal_stiffnesses_against_moving_that_atom_alone_eV_per_Å2": {"Zn": [37.9, 37.9, 37.9], "C in the pure crystal": [46.2, 46.2, 46.2]}}, "HSE06": {"mean_conductivity_at_300_K_without_free_carriers_W_per_m_K": {"pure": 2510, "1e17 per cm³": 2480, "1e18 per cm³": 2300, "1e19 per cm³": 1580, "1e20 per cm³": 581, "1e21 per cm³": 176}, "defects_per_cm3_that_lower_it_by": {"a tenth": 1.3e+18, "half": 1.9e+19}, "with_1e20_defects_per_cm3": {"fall_at_300_K_percent": 77, "added_thermal_resistivity_at_300_K_m_K_per_kW": 1.3, "conductivity_at_300_K_with_part_of_the_scattering_W_per_m_K": {"the change of mass alone": 647, "the change of the bonds alone": 1010}, "other_conductivities_W_per_m_K": {"at 200 K": {"pure": 5440, "with_defects": 951}, "at 400 K": {"pure": 1700, "with_defects": 505}, "at 600 K": {"pure": 1060, "with_defects": 442}, "with boundaries that limit free paths to 20 nm, at 300 K": {"pure": 79.3, "with_defects": 63.4}, "with boundaries that limit free paths to 100 nm, at 300 K": {"pure": 323, "with_defects": 169}, "with boundaries that limit free paths to 1000 nm, at 300 K": {"pure": 1300, "with_defects": 319}}, "below_which_half_of_the_heat_is_carried_by_relaxation_times_at_300_K": {"frequency_THz": {"pure": 14}, "free_path_nm": {"pure": 580}}, "mean_scattering_rates_of_phonons_at_300_K_per_ns": {"4 THz": {"by_the_defects": 1.5, "by_their_mass_alone": 1.0, "by_their_bonds_alone": 0.14, "in_the_pure_crystal": 3.3}, "6 THz": {"by_the_defects": 23, "by_their_mass_alone": 8.4, "by_their_bonds_alone": 0.76, "in_the_pure_crystal": 6.9}, "8 THz": {"by_the_defects": 720, "by_their_mass_alone": 62, "by_their_bonds_alone": 2.7, "in_the_pure_crystal": 11}, "12 THz": {"by_the_defects": 76, "by_their_mass_alone": 320, "by_their_bonds_alone": 25, "in_the_pure_crystal": 17}, "16 THz": {"by_the_defects": 110, "by_their_mass_alone": 83, "by_their_bonds_alone": 190, "in_the_pure_crystal": 19}, "24 THz": {"by_the_defects": 110, "by_their_mass_alone": 74, "by_their_bonds_alone": 98, "in_the_pure_crystal": 38}}}, "lowest_resonance": {"frequency_THz": 8.1}, "the_guest's_neighbours": [{"to": "4 C", "distance_Å": 1.78, "stretching_constant_eV_per_Å2": 23.9}], "C's_neighbours_in_the_pure_crystal": [{"to": "4 C", "distance_Å": 1.53, "stretching_constant_eV_per_Å2": 15.6}], "principal_stiffnesses_against_moving_that_atom_alone_eV_per_Å2": {"Zn": [38.5, 38.5, 38.5], "C in the pure crystal": [48.9, 48.9, 48.9]}}, "PBEsol": {"mean_conductivity_at_300_K_without_free_carriers_W_per_m_K": {"pure": 2220, "1e17 per cm³": 2200, "1e18 per cm³": 2050, "1e19 per cm³": 1430, "1e20 per cm³": 533, "1e21 per cm³": 160}, "defects_per_cm3_that_lower_it_by": {"a tenth": 1.4e+18, "half": 2.1e+19}, "with_1e20_defects_per_cm3": {"fall_at_300_K_percent": 76, "added_thermal_resistivity_at_300_K_m_K_per_kW": 1.4, "conductivity_at_300_K_with_part_of_the_scattering_W_per_m_K": {"the change of mass alone": 593, "the change of the bonds alone": 910}, "other_conductivities_W_per_m_K": {"at 200 K": {"pure": 4770, "with_defects": 867}, "at 400 K": {"pure": 1510, "with_defects": 466}, "at 600 K": {"pure": 934, "with_defects": 404}, "with boundaries that limit free paths to 20 nm, at 300 K": {"pure": 79.5, "with_defects": 63.5}, "with boundaries that limit free paths to 100 nm, at 300 K": {"pure": 319, "with_defects": 167}, "with boundaries that limit free paths to 1000 nm, at 300 K": {"pure": 1210, "with_defects": 310}}, "below_which_half_of_the_heat_is_carried_by_relaxation_times_at_300_K": {"frequency_THz": {"pure": 14}, "free_path_nm": {"pure": 490}}, "mean_scattering_rates_of_phonons_at_300_K_per_ns": {"4 THz": {"by_the_defects": 1.8, "by_their_mass_alone": 1.2, "by_their_bonds_alone": 0.15, "in_the_pure_crystal": 4.1}, "6 THz": {"by_the_defects": 28, "by_their_mass_alone": 10, "by_their_bonds_alone": 0.8, "in_the_pure_crystal": 8.2}, "8 THz": {"by_the_defects": 730, "by_their_mass_alone": 83, "by_their_bonds_alone": 2.9, "in_the_pure_crystal": 13}, "12 THz": {"by_the_defects": 73, "by_their_mass_alone": 250, "by_their_bonds_alone": 30, "in_the_pure_crystal": 19}, "16 THz": {"by_the_defects": 120, "by_their_mass_alone": 75, "by_their_bonds_alone": 180, "in_the_pure_crystal": 22}, "24 THz": {"by_the_defects": 100, "by_their_mass_alone": 78, "by_their_bonds_alone": 86, "in_the_pure_crystal": 42}}}, "lowest_resonance": {"frequency_THz": 7.9}, "the_guest's_neighbours": [{"to": "4 C", "distance_Å": 1.78, "stretching_constant_eV_per_Å2": 22.7}], "C's_neighbours_in_the_pure_crystal": [{"to": "4 C", "distance_Å": 1.54, "stretching_constant_eV_per_Å2": 14.2}], "principal_stiffnesses_against_moving_that_atom_alone_eV_per_Å2": {"Zn": [36.8, 36.8, 36.8], "C in the pure crystal": [45.1, 45.1, 45.1]}}}, "agreement": "At 300 K, 1e20 of these defects per cm³ lower the mean conductivity by 77% in r²SCAN, 77% in HSE06 and 76% in PBEsol. So the methods agree closely on the added resistivity, whose largest value is 1.09 times the smallest. Beside that of the C that it replaces, the guest's mean stiffness is 18% lower in r²SCAN, 21% lower in HSE06 and 18% lower in PBEsol. In every method the change of mass alone scatters more than that of the bonds. The lowest resonance is at 8.1 THz in r²SCAN, 8.1 THz in HSE06 and 7.9 THz in PBEsol.", "structure": {"host": {"cell_in_Å": {"r²SCAN": {"a": 3.561}, "HSE06": {"a": 3.543}, "PBEsol": {"a": 3.555}}, "sites_in_r²SCAN": [["C", "8a", 0.125, 0.125, 0.125]], "origin_choice": 2, "starting_structure": "a measured one from the Crystallography Open Database"}, "the_guest's_place_in_r²SCAN_as_fractions_of_the_cell": [0.125, 0.125, 0.125], "nearby_atoms_in_r²SCAN_in_Å_from_the_guest_with_x_along_a_and_y_in_the_plane_of_a_and_b": [["Zn", 0.0, 0.0, 0.0], ["C", 1.03, -1.03, 1.03], ["C", 1.03, 1.03, -1.03], ["C", -1.03, 1.03, 1.03], ["C", -1.03, -1.03, -1.03], ["C", -0.03, 1.81, 1.81], ["C", -0.03, -1.81, -1.81], ["C", -1.81, -1.81, -0.03], ["C", -1.81, 0.03, 1.81], ["C", 1.81, 1.81, -0.03], ["C", 1.81, 0.03, -1.81], ["C", 0.03, 1.81, -1.81], ["C", -1.81, -0.03, -1.81], ["C", -1.81, 1.81, 0.03], ["C", 0.03, -1.81, 1.81], ["C", 1.81, -1.81, 0.03], ["C", 1.81, -0.03, 1.81]]}, "notes": {"on all the methods": ["These values are for this defect alone, spread at random, with no clusters or precipitates. The higher concentrations may be far more than the crystal can dissolve.", "A charged defect comes with free carriers or with other defects that balance its charge, and their own scattering is left out, as is any heat that carriers conduct. For a shallow dopant, the free carriers can scatter more than the dopant does.", "Spin–orbit coupling is left out.", "In r²SCAN, the added resistivity at 1e20 per cm³ changes by 1% without the finest mesh of wavevectors, by relaxation times, and by 0.14% if the second neighbours' own force constants come from the strain alone.", "In the small supercell, one k-point leaves a force of up to 0.16 eV/Å in r²SCAN on the structure that was relaxed with several. So the defect feels its periodic images strongly there, and the other methods' differences from r²SCAN are less sure.", "The pure crystal's own force constants and scattering rates were calculated once beforehand, in 65 core-hours, which the runs below leave out.", "VASP prints its BRMIX warning once in a charged cell's first, rough run, since that starts from neutral atoms' density. That one is harmless."]}, "run_times": ["r²SCAN relaxation in VASP (64 atoms): 182 s on 32 vCPUs (AMD EPYC).", "r²SCAN relaxation in VASP, 2 runs (64 to 216 atoms): 79 to 995 s each on 16 vCPUs (AMD EPYC, Intel Xeon).", "r²SCAN force constants in VASP, 2 runs (64 to 216 atoms): 322 to 1,400 s each on 16 vCPUs (AMD EPYC).", "the change in the force constants, and the supercell's stability, 4 runs: 1 to 2 s each on 4 vCPUs (AMD EPYC, Intel Xeon).", "the T-matrix, and the Boltzmann equation in phono3py, 3 runs: 395 to 763 s each on 16 vCPUs (AMD EPYC).", "the scattering's phase shifts, for any resonances, 3 runs: 93 to 123 s each on 16 vCPUs (Intel Xeon).", "HSE06 relaxation in VASP (64 atoms): 157 s on 16 vCPUs (AMD EPYC).", "HSE06 force constants in VASP (64 atoms): 880 s on 16 vCPUs (AMD EPYC).", "PBEsol relaxation in VASP (64 atoms): 35 s on 16 vCPUs (Intel Xeon).", "PBEsol force constants in VASP (64 atoms): 148 s on 16 vCPUs (AMD EPYC)."]}